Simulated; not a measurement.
{"property": "core-level binding energies and their shifts (XPS)", "surface": "bare AlN(10-10)", "species": "What this step leaves on the surface.", "step": "Dissociative adsorption, on bare AlN(10-10): SiMe₃(NMe₂) dissociates at its bond to NMe₂", "equation": "SiMe₃(NMe₂) → SiMe₃* + NMe₂*", "notation": "A star marks what is bound to the surface. Me is methyl and NMe₂ is dimethylamido.", "molecules": ["SiMe₃(NMe₂), (dimethylamino)trimethylsilane (DMATMS)"], "structure_from": "r²SCAN+rVV10 in our DFT code relaxed it, after a search with a learned potential. In that functional the step's energy is -2.65 eV, where a negative one is downhill. That doesn't show that the step occurs, and the product may have lower forms.", "series": ["Core levels after a step on several surfaces: SiMe₃(NMe₂) dissociates at its bond to NMe₂, changing the surface"], "slab": "The slab was cut from the bulk crystal, with 4 bilayers and a bare, relaxed back. The lowest 2 are held. Here its cell has 48 Al, 49 N, Si, 5 C and 15 H in all, on 0.93 nm², which makes 1.08 of the added species per nm².", "definition": "A binding energy is the energy that takes one electron out of that atom's core shell, with the other electrons relaxed and the nuclei held, as in the main line of an X-ray photoelectron spectrum (XPS). It counts from the clean face's vacuum level, with the substrate's own lines held where they are on the clean face, as spectra are aligned in practice. A measured spectrum counts from the sample's Fermi level, and so lies several eV lower, so it's the distances between the lines here, the substrate's included, that compare with one. A shift is this line less the other, so that a positive one is a higher binding energy. Its initial-state part is the change in the depth of the shell's Kohn–Sham level without a hole, and its final-state part is the rest, which is negative where the hole is better screened. Satellites, multiplets and vibrations are left out.", "method": "Plane-wave PAW DFT in VASP 6.6.1, in r²SCAN, HSE06 and PBEsol, all on that one structure, with a cutoff of 450 eV, real-space projectors, Gaussian smearing of 0.05 eV, the Γ point, and the Coulomb kernel cut off across the vacuum. The PAW files are Al_GW, N_GW, Si_GW, C and H. Each energy is the difference of two self-consistent total energies, with and without the hole (ΔSCF). The hole is spherical and has no spin, and the rest of the core is frozen. The runs have no spin. The electron leaves the slab. Our own classical correction turns the thin slab, with a hole in every cell, into a thick solid with one hole. It treats the hole as a charge in a layered dielectric (after Komsa and Pasquarello, Phys. Rev. Lett. 110, 095505, 2013), whose permittivity is the slab's own answer to a field in r²SCAN. With a hole the bands' fillings are held, with few or no empty bands, so VASP's warnings of too few bands and of their order are expected. The energy is minimised until a step gains under 3 meV, or for at most 16 steps (twice, if those still gain over 30), in PBEsol from the ground state's orbitals, and then in each other functional from the last one's. That aims at the state which grows out of the ground state, though where the hole pulls an empty level down, electrons can drift into it. Charges are Bader's, from critic2, and count the hole's own. They're only a rough guide to a shift, since a hole makes its atom's basin swell, and the border between two atoms of one element moves easily. So a species' gain of Bader electrons overstates what the hole draws from the slab, most of all where its atom is bonded to the surface. A bond here is a distance within about 0.4 Å of the sum of two covalent radii. For H that is 0.3 Å, so a line's fragment may be named without an H that bridges to the surface.", "scale": "The calculation gives only differences, so each functional is made to match one measured line of each element, which no shift depends on: Si 2p3/2 at 107.1 eV in SiH4 gas (our estimate from the 107.3 eV that Ozaki et al., 2016 give for Si 2p, which we take for the doublet's centre); N 1s at 405.52 eV in NH3 gas (as given by Jana and Herbert, 2023); C 1s at 290.84 eV in CH4 gas (as given by Wang and Chong, 2025); Al 2p3/2 at 72.7 eV from the Fermi level in aluminium (as given by Preobrajenski et al., 2021), with HSE06 made to match r²SCAN on AlCl3 gas instead. ", "known_errors": "Our lab check was on OH, water and small molecules on oxides, half of them on TiO₂. r²SCAN missed 14 measured shifts between two lines of one element in one sample by 0.30 eV on average, or 11% of their mean size (HSE06 by 0.31 eV and PBEsol by 0.29 eV), and by 1.1 at most, and had the right sign in 14 of the 14 of 0.2 eV or more. It missed 4 distances between lines of unlike elements by 0.34 eV on average, or 0.16% (HSE06 by 0.26 eV and PBEsol by 0.53 eV), and by 0.5 at most. That met our own marks. It had no case like this one, with such a species on this sort of substrate, so these values' errors may be larger. The scale of Al is set in a metallic crystal, and carries over to other materials less well. On such scales r²SCAN's binding energies of gases were off from measurements by -0.1 to +0.1 eV for Sn, -1.2 to -0.3 eV for Ti, -1.1 to -0.3 eV for Cr, +0.3 to +0.4 eV for Fe and +0.2 to +0.9 eV for Co (at most 0.3%), and no other element was tested. A distance between such a line and another element's has that error too, and shifts between like compounds should be surer. On the molecules by which we chose the PAW files, r²SCAN's shifts differed on average from those of all-electron PySCF, whose whole core relaxes, by 0.18 eV for Si (7%; 6 molecules; 0.11 eV in the final-state part alone), 0.04 eV for N (1%; 8 molecules; 0.02 eV in the final-state part alone), 0.05 eV for C (1%; 10 molecules; 0.03 eV in the final-state part alone) and 0.15 eV for Al (6%; 6 molecules; 0.09 eV in the final-state part alone). In tests on a few insulators and semiconductors, a line moved by 0.03 eV on average and 0.16 at most with the holes twice as far apart, at the same coverage (21 holes, in PBEsol); by 0.03 eV on average and 0.10 at most with a thicker slab (9 holes, in PBEsol); by 0.01 eV on average and 0.08 at most with a finer k-mesh (15 holes, in PBEsol); by 0.03 eV on average and 0.13 at most with a cutoff of 600 eV and exact projectors (9 holes, in r²SCAN). Between our thin slabs of one compound, the distance of the substrate's own lines from each other varies by up to about 0.4 eV (0.7 in SrTiO₃). No shift of a surface species from a free molecule was checked against measurements, and such a one also has the error of the face's vacuum level. The lines are for this coverage, and include the field of the species in the other cells. In three PBEsol tests outside metals, a quarter of the coverage moved a line by 0.14 to 0.37 eV, or 14 to 27% of the species' change to the vacuum level. A line also depends on its structure: bonds 0.02 Å shorter moved one molecule's Hf 4f by 0.22 eV.", "substrate": {"about": "Its own lines are of a hole on one atom near the clean slab's middle, which is only 4 Å under its outermost atoms, moved by their initial-state shifts to the mean of that element's atoms there.", "binding_energy_eV": {"Al 2p3/2": {"r²SCAN": 77.53, "HSE06": 77.4, "PBEsol": 77.48}, "N 1s": {"r²SCAN": 401.11, "HSE06": 401.12, "PBEsol": 401.35}}, "electronic_permittivity_in_the_slab's_middle_in_r²SCAN": 4.4, "change_of_the_vacuum_level_from_the_clean_face's_in_r²SCAN_eV": -0.42}, "lines": [{"line": "Si 2p3/2", "atom": "Si1", "which_is": "Si in C3H9Si, bonded to 3 C, and to N of the surface", "atoms_like_it_with_itself": 1, "bond_lengths_ang": {"C": [1.87, 1.87, 1.95], "surface N": [1.77]}, "height_over_the_clean_face's_outermost_heavy_atom_ang": 1.9, "binding_energy_eV": {"r²SCAN": 105.76, "HSE06": 105.76, "PBEsol": 105.72}, "shifts": [{"from": "free SiMe3(NMe2)'s Si bonded to N and 3 C", "eV": {"r²SCAN": -0.1, "HSE06": -0.12, "PBEsol": -0.14}, "initial-state_part_in_r²SCAN_eV": 1.19, "final-state_part_in_r²SCAN_eV": -1.29}], "in_r²SCAN": {"bader_charge_without_and_with_the_hole_e": [2.83, 2.02], "species'_gain_of_bader_electrons_with_the_hole": 0.38, "correction_for_the_hole's_images_already_included_eV": 3.73}}, {"line": "N 1s", "atom": "N2", "which_is": "N in C2H6N, bonded to 2 C, and to Al of the surface", "atoms_like_it_with_itself": 1, "bond_lengths_ang": {"C": [1.45, 1.45], "surface Al": [1.83]}, "height_over_the_clean_face's_outermost_heavy_atom_ang": 1.9, "binding_energy_eV": {"r²SCAN": 402.19, "HSE06": 402.16, "PBEsol": 402.37}, "shifts": [{"from": "the substrate's own line", "eV": {"r²SCAN": 1.08, "HSE06": 1.04, "PBEsol": 1.02}, "initial-state_part_in_r²SCAN_eV": 0.29, "final-state_part_in_r²SCAN_eV": 0.79}, {"from": "free SiMe3(NMe2)'s N bonded to 2 C and Si", "eV": {"r²SCAN": -1.54, "HSE06": -1.6, "PBEsol": -1.52}, "initial-state_part_in_r²SCAN_eV": -0.26, "final-state_part_in_r²SCAN_eV": -1.28}], "in_r²SCAN": {"bader_charge_without_and_with_the_hole_e": [-1.48, -1.3], "species'_gain_of_bader_electrons_with_the_hole": 0.16, "correction_for_the_hole's_images_already_included_eV": 3.73}}, {"line": "C 1s", "atom": "C3", "which_is": "C in C3H9Si, bonded to 3 H and Si, and to Al of the surface", "atoms_like_it_with_itself": 1, "bond_lengths_ang": {"H": [1.09, 1.1, 1.1], "Si": [1.95], "surface Al": [2.26]}, "height_over_the_clean_face's_outermost_heavy_atom_ang": 2.0, "binding_energy_eV": {"r²SCAN": 289.7, "HSE06": 289.7, "PBEsol": 289.7}, "shifts": [{"from": "free SiMe3(NMe2)'s C bonded to 3 H and Si", "eV": {"r²SCAN": 0.03, "HSE06": 0.01, "PBEsol": -0.04}, "initial-state_part_in_r²SCAN_eV": 1.56, "final-state_part_in_r²SCAN_eV": -1.53}], "in_r²SCAN": {"bader_charge_without_and_with_the_hole_e": [-0.89, -1.5], "species'_gain_of_bader_electrons_with_the_hole": 0.16, "correction_for_the_hole's_images_already_included_eV": 3.69}}, {"line": "C 1s", "atom": "C4", "which_is": "C in C2H6N, bonded to 3 H and N", "atoms_like_it_with_itself": 2, "bond_lengths_ang": {"H": [1.1, 1.1, 1.1], "N": [1.45]}, "height_over_the_clean_face's_outermost_heavy_atom_ang": 2.5, "binding_energy_eV": {"r²SCAN": 289.98, "HSE06": 289.96, "PBEsol": 289.96}, "shifts": [{"from": "free SiMe3(NMe2)'s C bonded to 3 H and N", "eV": {"r²SCAN": -1.18, "HSE06": -1.21, "PBEsol": -1.19}, "initial-state_part_in_r²SCAN_eV": 0.19, "final-state_part_in_r²SCAN_eV": -1.37}], "in_r²SCAN": {"bader_charge_without_and_with_the_hole_e": [0.4, -0.76], "species'_gain_of_bader_electrons_with_the_hole": 0.14, "range_of_the_like_atoms'_initial-state_shifts_from_this_one_eV": [0.0, 0.1], "correction_for_the_hole's_images_already_included_eV": 3.79}}, {"line": "C 1s", "atom": "C5", "which_is": "C in C3H9Si, bonded to 3 H and Si", "atoms_like_it_with_itself": 2, "bond_lengths_ang": {"H": [1.09, 1.09, 1.09], "Si": [1.87]}, "height_over_the_clean_face's_outermost_heavy_atom_ang": 2.9, "binding_energy_eV": {"r²SCAN": 288.69, "HSE06": 288.68, "PBEsol": 288.73}, "shifts": [{"from": "free SiMe3(NMe2)'s C bonded to 3 H and Si", "eV": {"r²SCAN": -0.99, "HSE06": -1.01, "PBEsol": -1.01}, "initial-state_part_in_r²SCAN_eV": 0.26, "final-state_part_in_r²SCAN_eV": -1.25}], "in_r²SCAN": {"bader_charge_without_and_with_the_hole_e": [-0.74, -1.43], "species'_gain_of_bader_electrons_with_the_hole": 0.15, "range_of_the_like_atoms'_initial-state_shifts_from_this_one_eV": [0.0, 0.13], "correction_for_the_hole's_images_already_included_eV": 3.87}}, {"line": "Al 2p3/2", "atom": "Al6", "which_is": "surface Al bonded to 3 N, and to N of the species", "atoms_like_it_with_itself": 1, "bond_lengths_ang": {"N": [1.89, 1.89, 1.97], "species N": [1.83]}, "height_over_the_clean_face's_outermost_heavy_atom_ang": 0.1, "binding_energy_eV": {"r²SCAN": 77.89, "HSE06": 77.78, "PBEsol": 77.79}, "shifts": [{"from": "the substrate's own line", "eV": {"r²SCAN": 0.36, "HSE06": 0.38, "PBEsol": 0.31}, "initial-state_part_in_r²SCAN_eV": 0.19, "final-state_part_in_r²SCAN_eV": 0.17}], "in_r²SCAN": {"bader_charge_without_and_with_the_hole_e": [2.41, 2.71], "correction_for_the_hole's_images_already_included_eV": 3.49}}, {"line": "N 1s", "atom": "N7", "which_is": "surface N bonded to 3 Al, and to Si of the species", "atoms_like_it_with_itself": 1, "bond_lengths_ang": {"Al": [1.93, 1.93, 1.97], "species Si": [1.77]}, "height_over_the_clean_face's_outermost_heavy_atom_ang": 0.2, "binding_energy_eV": {"r²SCAN": 401.9, "HSE06": 401.92, "PBEsol": 402.07}, "shifts": [{"from": "the substrate's own line", "eV": {"r²SCAN": 0.79, "HSE06": 0.8, "PBEsol": 0.72}, "initial-state_part_in_r²SCAN_eV": 0.64, "final-state_part_in_r²SCAN_eV": 0.15}], "in_r²SCAN": {"bader_charge_without_and_with_the_hole_e": [-2.38, -1.78], "correction_for_the_hole's_images_already_included_eV": 3.52}}, {"line": "Al 2p3/2", "atom": "Al8", "which_is": "surface Al bonded to 3 N, and to C of the species", "atoms_like_it_with_itself": 1, "bond_lengths_ang": {"N": [1.76, 1.86, 1.86], "species C": [2.26]}, "height_over_the_clean_face's_outermost_heavy_atom_ang": -0.1, "binding_energy_eV": {"r²SCAN": 78.2, "HSE06": 78.11, "PBEsol": 78.09}, "shifts": [{"from": "the substrate's own line", "eV": {"r²SCAN": 0.67, "HSE06": 0.71, "PBEsol": 0.61}, "initial-state_part_in_r²SCAN_eV": 0.52, "final-state_part_in_r²SCAN_eV": 0.15}], "in_r²SCAN": {"bader_charge_without_and_with_the_hole_e": [2.39, 2.64], "correction_for_the_hole's_images_already_included_eV": 3.43}}], "agreement_of_the_functionals": {"shifts_whose_sign_they_agree_on": 7, "shifts_whose_sign_they_disagree_on": 0, "other_shifts_within_0.1_eV_of_zero_in_one_or_more": 2, "their_mean_span": "0.06 eV, or 8% of the shifts' mean size"}, "clean_face's_top_atoms'_binding_energies_in_r²SCAN_eV": ["N bonded to 3 Al, 0.0 Å deep: 400.17", "Al bonded to 3 N, 0.2 Å deep: 78.31", "Al bonded to 4 N, 0.8 Å deep: 77.14", "N bonded to 4 Al, 0.8 Å deep: 401.69"], "structure": {"about": "In Å, with z along the outward normal. The atoms with lines are numbered, and the rest of the species and the slab's nearest atoms follow.", "cell_ang": [[10.556, 0.0, 0.0], [-4.685, 8.773, 0.0], [0.0, 0.0, 23.0]], "atoms": ["Si1 0.00 0.00 0.00", "N2 1.36 -2.75 0.01", "C3 -0.91 1.72 0.18", "C4 2.67 -2.81 0.63", "C5 -1.17 -1.02 1.03", "Al6 1.16 -2.24 -1.73", "N7 0.24 -0.51 -1.68", "Al8 -1.25 2.28 -1.99", "H -0.64 -1.83 1.54", "H -1.62 -0.39 1.80", "H -1.97 -1.46 0.43", "C 1.53 0.44 0.97", "H 1.23 0.64 2.00", "H 2.02 1.33 0.57", "H 2.27 -0.35 0.99", "H -0.44 2.68 -0.06", "H -0.87 1.76 1.27", "H -2.00 1.82 0.02", "C 0.54 -3.80 0.55", "H 3.36 -2.07 0.20", "H 3.15 -3.79 0.50", "H 2.61 -2.60 1.71", "H -0.50 -3.73 0.18", "H 0.45 -3.73 1.65", "H 0.90 -4.81 0.30", "N -2.08 3.83 -1.94", "N -2.26 0.90 -2.71", "N 0.46 2.36 -2.72", "N 0.07 -3.43 -2.71", "N 2.77 -1.99 -2.70", "Al -1.40 -0.78 -2.66", "Al 1.38 0.71 -2.66", "N -2.47 -2.02 -1.87", "Al -1.63 -3.57 -2.07", "N 3.01 0.91 -1.88", "Al 3.83 -0.64 -2.08", "N -4.81 2.38 -1.89", "Al -1.01 5.10 -2.65", "Al -3.72 3.65 -2.66", "Al -2.57 1.48 -4.54", "Al 0.15 2.93 -4.54", "Al 1.48 3.76 -2.10", "Al -3.99 0.84 -2.10", "Al -0.20 -2.92 -4.52", "Al 2.49 -1.48 -4.52", "N -1.10 -1.25 -4.49", "N 1.60 0.19 -4.49", "N 0.65 5.29 -1.88", "N -3.47 3.13 -4.53"]}, "run_times": ["the ground state of a slab in VASP, in PBEsol and then r²SCAN and then HSE06, with its answer to a field (118 atoms): 658 s on 16 vCPUs (AMD EPYC).", "a core hole of a slab in VASP, in PBEsol and then r²SCAN and then HSE06, 8 runs (118 atoms): 295 to 427 s each on 16 vCPUs (AMD EPYC, Intel Xeon)."]}